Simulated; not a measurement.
{"film": "amorphous In–Ga–Zn oxide (In:Ga:Zn = 1:3:6)", "defect": "one Cl in place of an O", "series": "Cl atoms in place of O in amorphous In–Ga–Zn oxide (In:Ga:Zn = 1:3:6), from site to site", "method": "Plane-wave PAW DFT in our DFT code, at the one k-point (¼, ¼, ¼) and at the film's own fixed lattice. r²SCAN found the structures, with the middle of a smooth cutoff at 330 eV in the searches and then at 540 eV. HSE06, DD-PBE0 and HISS are single points at those structures, at 510 eV. DD-PBE0 has 1/ε∞ = 0.288 of exact exchange, by the film's calculated ε∞, and HISS is a double range-separated hybrid. An even number of electrons was relaxed without spin, and then tested for a lower magnetic state in r²SCAN, but not in the hybrids. \"HSE06, relaxed\" is no single point, but has each structure converged again in HSE06. At each charge DFT relaxed starting structures about the site. Where a first round of those gave a form of the wanted sort, with an even number of electrons, a learned potential proposed more. The lowest form of that sort was taken, which needn't be the lowest in the cell. Where hops were searched, it then settled, step by step, into any lower minimum that it reaches with its charge kept, either over less than 0.2 eV or, if that minimum is no hop away, by a way no higher than its lowest hop. The film wasn't annealed about it. At +1 it's the ion Cl⁻ at the chosen O's site, or within 2.5 Å of it. At −1, r²SCAN searched for a form that traps two further electrons on metals, of which one lies within 4.2 Å of that site or of the ion. Where there is none, or the level (+1/−1) lies over the conduction edge, it's a shallow donor as far as this search shows, and any such trap is at most metastable. Its starts had the ion at or beside its site, so that form and level are for an ion that has had no time to diffuse away. Parting into a neutral vacancy and a distant ion is often lower, and is estimated apart, where both were calculated. That adds the vacancy's formation energy to that of the added ion that is its cell's lowest in r²SCAN, with no interaction or barrier. Charge 0 wasn't searched, since all three traps of one electron that we tested gave it to the band in a larger cell. A formation energy has the Fermi level at the same method's conduction edge, counts Cl from ½Cl₂ and O from ½O₂ at rest, and has Kumagai and Oba's correction for a charge's images. A level (q/q′) is the Fermi level at which those charges' lowest forms tie. Unless they say otherwise, levels are counted from the same method's conduction edge in the perfect cell, with its atoms at rest, so a positive one is in the band. The valence edge is that cell's highest filled level, and a level under it means that the holes would rather be in the band. Two charges' forms may lie at different places, and what is calculated from both then includes the energy of that move. The edges are from a 2×2×2 mesh through Γ. Electrons that spread over more than a quarter of the atoms are the band's, and give no value. Atoms' charges and spins, lengths and harmonic wavenumbers are r²SCAN's, the last with all but the defect's own atoms held. A free energy adds the ideal gases, those atoms' modes and an O₂'s spin states, less the chosen O's three modes for each O of the film that those atoms include or replace, and no other change in the film's vibrations or edges. To see whether the glass itself had relaxed, each of r²SCAN's forms was undone and relaxed, which can miss a gain. A form one hop away wasn't, and may include one. It's the end of a hop that was recorded, and others may end lower. In, Ga and Zn count as bonded to O, F or N within 2.65, 2.35 and 2.5 Å, and to Cl within 0.35 more. Two anions are bonded within 2.1 Å, or 2.3 with Cl. A metal's count of O leaves out an added O₂. Its bond to O is broken or made if it passes that length by 0.15 Å on both sides. Coordinates are in Å from the middle of the defect's anions, or from the O that has most of a lone hole, as are a form's distances to the chosen site and to other forms. The film's change leaves out any atom that is added or taken out, with its bonds.", "film's_making": "The film is modelled by 8 cubic, periodic and stoichiometric cells of 154 atoms, with no surface and no hydrogen of their own. A learned potential cooled each from a melt, at 10 K/ps from 1,900 to 700 K, at no pressure. r²SCAN relaxed the cells to zero pressure, though a cube keeps a shear stress of about 1 GPa, and aged them: it put a vacancy (neutral, and +2) or a proton at each O, or a hydride beside each metal atom, relaxed, undid that and relaxed again, and kept any form that was over 0.04 eV lower with no O–O or metal–metal bond. A wider search can still find lower ones. A sputtered or ALD film isn't made so, and its structure may differ.", "known_errors": "At 30 sites of ten such defects in three compositions, r²SCAN's search was repeated with up to twice the starts and other random shakes. Of their 55 forms, 51 kept their energy within 0.05 eV. The other four differed by 0.3 to 0.5 eV (20 to 35% of r²SCAN's mean gap), two each way, so a search can miss a lower form. The two that fell were among the five traps beside F or Cl, so the level (+1/−1) may well be too high, there by 0.15 eV. In cells four times as large, relaxed again in r²SCAN at the lower cutoff and with no new search, 55 formation energies moved by 0.13 eV, and 39 levels by 0.12 (root mean squares; both about 9% of that gap). Those of charged added O, of two holes and of two trapped electrons moved by up to 0.5. At the same structures, 16 r²SCAN levels differed in VASP by 0.04 eV, and 47 formation energies by 0.08 (root mean squares; 3 and 6% of that gap). At 15 sites this defect's formation energy at +1 was higher there, by 0.13 eV (9%) on average, for a reason that we haven't traced. From each method's conduction edge, 27 two-electron levels of added O, and of N, F or Cl in an O's place, lay on average 0.60 eV higher in r²SCAN than in the RPA with G₀W₀'s edge, and 0.42 higher in HSE06 (20 and 14% of G₀W₀'s gap). DD-PBE0's and HISS's differed from the RPA's by 2 and 4% of it (root mean squares).", "lab_check": "No energy or level of this defect in an amorphous film was compared with a measurement, so those and their trends with composition are unchecked. In crystals, the enthalpies of making ZnCl₂, GaCl₃ and InCl₃ from their metals' oxides and Cl₂, with O₂ given off, were compared with measured ones, at 298 K and with r²SCAN's harmonic modes. HSE06's were 0.06 eV off for each Cl (a root mean square; 25% of these small enthalpies), within our bar of 0.2 eV, r²SCAN's 28%, DD-PBE0's 24% and HISS's 9%. HSE06's changes between metals were off by 12% of the measured changes, within our bar of 50%. None has dispersion, which would lower these open crystals, so errors may cancel there. HSE06's gap of amorphous InGaZnO₄ is 21% under measured ones, and DD-PBE0's and HISS's are 8 to 9% over.", "cell": {"atoms": "In7 Ga21 Zn42 O84", "side_Å": 12.53, "film's_density_g/cm³": 5.44}, "site": "cell 3, site 120 (GaZn3), an O that was chosen at random, apart from its cell's others", "that_O_in_the_perfect_film": {"its_metals_(and_how_many_O_each_has)": "Ga at 1.84 Å (4 O), Zn at 1.99 Å (5 O), Zn at 2.01 Å (4 O), Zn at 2.07 Å (4 O)", "Bader_charge_e": -1.31, "electron's_potential_energy_over_the_mean_at_O_eV": -0.13, "atoms_within_3.5_Å_of_it_xyz": "O 0.00 0.00 0.00; Ga 1.57 0.96 -0.08; Zn -1.22 1.57 0.08; Zn 0.01 -1.47 1.38; Zn -1.08 -0.68 -1.63; O 0.75 2.64 -0.06; O -2.55 0.41 -1.04; O 2.29 0.75 -1.77; O 0.58 -0.40 2.93; O 1.12 -2.77 0.52; O 2.74 0.50 1.37; O -1.86 -1.90 1.62; O -1.41 -2.51 -1.25; O -0.31 0.04 -3.22; Zn 0.74 -3.02 -1.31; O -0.94 2.30 2.30"}, "cell's_gap_eV": {"r²SCAN": 1.51, "HSE06": 2.72, "DD-PBE0": 3.8, "HISS": 3.64, "HSE06, relaxed": 2.77}, "calculated_static_permittivity_in_the_correction": 11.7, "charges": [{"charge": "+1", "starting_structures": "26", "it_is": "a chloride ion", "its_anions": [{"atom": "Cl", "its_metals_(and_how_many_O_each_has)": "Ga at 2.38 Å (4 O), Zn at 2.46 Å (3 O), Zn at 2.56 Å (3 O), Zn at 2.64 Å (4 O)", "Bader_charge_e": -0.66}], "from_the_chosen_site_Å": 0.34, "film's_change": {"furthest_move": "Zn by 0.82 Å", "move_over_0.5_Å": "1 Zn, 1 O and 1 Ga", "bonds_made": "1 Ga–O and 2 Zn–O"}, "atoms_within_3.5_Å_xyz": "Cl 0.00 0.00 0.00; Ga 1.71 1.65 -0.10; Zn -1.47 1.96 -0.21; Zn -1.57 -0.55 -1.94; Zn -0.20 -1.75 1.96; O 0.32 2.91 -0.17; O 0.79 -2.81 0.63; O 2.05 1.11 -1.87; O 0.36 -0.17 2.99; O -2.73 0.71 -1.09; Zn 0.42 -2.75 -1.25; O 2.59 0.92 1.44; O -2.11 -1.68 1.62; O -1.73 -2.29 -1.30; O -0.60 0.30 -3.29", "its_own_atoms'_wavenumbers_cm⁻¹": [270, 224, 155], "formation_energy_eV": {"r²SCAN": 1.5, "HSE06": 1.88, "DD-PBE0": 2.31, "HISS": 2.33, "HSE06, relaxed": 1.9}, "of_which_the_images'_correction_in_r²SCAN_eV": 0.09, "to_add_for_a_free_energy_eV": {"against": "1 bar of Cl₂ and 0.2 bar of O₂", "100 °C": -0.05}}, {"charge": "−1", "starting_structures": "42, of which 19 shared their charge with a band, or had no bond to hold it", "it_is": "a chloride ion, with two electrons trapped near it", "its_anions": [{"atom": "Cl", "its_metals_(and_how_many_O_each_has)": "Ga at 2.38 Å (2 O), Zn at 2.71 Å (4 O)", "Bader_charge_e": -0.69}], "trapped_electrons": {"of_the_highest_filled_level": "Ga with 2 O has 23% (and gains 0.86 e), Zn with 3 O has 18% (and gains 0.40 e)", "closest_of_those_metals": "Ga–Zn at 2.36 Å, against 2.86 in the perfect film"}, "from_the_chosen_site_Å": 1.42, "film's_change": {"furthest_move": "Ga by 1.68 Å", "move_over_0.5_Å": "1 Ga, 3 Zn, 2 O and 1 In", "bonds_broken": "2 In–O, 2 Ga–O and 2 Zn–O", "bonds_made": "1 In–O and 5 Zn–O"}, "atoms_within_3.5_Å_xyz": "Cl 0.00 0.00 0.00; Ga -0.76 2.10 -0.82; Zn -0.51 -2.51 -0.88; O -0.32 -2.72 1.06; O 0.74 2.02 -2.10; Zn 1.59 -2.35 1.07; In 0.51 0.04 -3.02; Zn -2.65 -0.39 -1.53; Zn -1.22 -1.60 2.38; O 0.75 -2.02 -2.36; O 1.57 1.38 2.41; O -1.62 0.17 -2.98; O -0.17 3.38 0.36; O -0.77 0.01 3.33", "its_own_atoms'_wavenumbers_cm⁻¹": [241, 146, 92], "trapped_electrons'_Kohn–Sham_level_from_the_conduction_edge_eV": {"r²SCAN": -0.54, "HSE06": -1.27, "DD-PBE0": -2.24, "HISS": -1.88, "HSE06, relaxed": -1.19}, "formation_energy_eV": {"r²SCAN": 3.15, "HSE06": 3.14, "DD-PBE0": 2.7, "HISS": 3.06, "HSE06, relaxed": 3.1}, "of_which_the_images'_correction_in_r²SCAN_eV": 0.15, "to_add_for_a_free_energy_eV": {"against": "1 bar of Cl₂ and 0.2 bar of O₂"}}], "between_the_charges'_forms_in_r²SCAN_Å": {"+1 and −1": 1.2}, "levels_from_the_conduction_edge_eV": {"(+1/−1)": {"r²SCAN": 0.82, "HSE06": 0.63, "DD-PBE0": 0.2, "HISS": 0.36, "HSE06, relaxed": 0.6}}, "stablest_of_these_charges_at_the_conduction_edge,_before_any_hop": {"r²SCAN": "+1", "HSE06": "+1", "DD-PBE0": "+1", "HISS": "+1", "HSE06, relaxed": "+1"}, "those_methods_agree_on_it": true, "formation_energy_of_this_site's_bare_vacancy,_before_any_settling_elsewhere,_by_charge_eV": {"+2": {"r²SCAN": 3.76, "HSE06": 4.07, "DD-PBE0": 5.03, "HISS": 5.08, "HSE06, relaxed": 4.11}, "0": {"r²SCAN": 4.05, "HSE06": 3.89, "DD-PBE0": 3.99, "HISS": 4.37, "HSE06, relaxed": 3.88}}, "energy_of_filling_it_from_½Cl₂,_with_electrons_at_the_conduction_edge_eV": {"from charge 0 to +1": {"r²SCAN": -2.54, "HSE06": -2.01, "DD-PBE0": -1.68, "HISS": -2.05, "HSE06, relaxed": -1.98}, "from charge +2 to +1": {"r²SCAN": -2.25, "HSE06": -2.19, "DD-PBE0": -2.72, "HISS": -2.75, "HSE06, relaxed": -2.2}}, "if_it_parts_into_that_vacancy_and_a_distant_ion": {"added_ions_compared_in_this_cell": 1, "formation_energy_of_the_lowest_at_−1_eV": {"r²SCAN": -1.57, "HSE06": -1.47, "DD-PBE0": -1.97, "HISS": -1.96, "HSE06, relaxed": -1.49}, "its_sum_with_the_neutral_vacancy's_eV": {"r²SCAN": 2.48, "HSE06": 2.42, "DD-PBE0": 2.02, "HISS": 2.41, "HSE06, relaxed": 2.39}, "that_sum_over_the_searched_form_at_−1_eV": {"r²SCAN": -0.66, "HSE06": -0.73, "DD-PBE0": -0.68, "HISS": -0.64, "HSE06, relaxed": -0.71}, "level_(+1/−1)_with_that_sum,_from_the_conduction_edge_eV": {"r²SCAN": 0.49, "HSE06": 0.27, "DD-PBE0": -0.14, "HISS": 0.04, "HSE06, relaxed": 0.24}}, "repeats": [{"method": "Exact exchange with RPA correlation in our DFT code, on r²SCAN's orbitals, with a screening cutoff of 200 eV and at the same k-point and structures. The program warns of so coarse a mesh, but in one InGaZnO₄ cell a 2×2×2 one moved a level and two barriers of vacancies or H by under 0.01 eV (about 1% of a barrier). The gap and the edge are G₀W₀'s, on r²SCAN, with a 2×2×2 mesh and a screening cutoff of 100 eV, and the images' correction is r²SCAN's.", "cell's_gap_eV": 3.3, "level_(+1/−1)_from_the_conduction_edge_eV": 0.24}], "notes": ["At charge −1, in r²SCAN, the highest filled level lies within 0.55 eV of the conduction edge, so in a larger cell the band may take its electrons.", "In r²SCAN, HSE06, DD-PBE0, HISS and relaxed HSE06 it's a shallow donor here, unless the ion can leave its site behind, and this form at −1 is at most metastable."], "note_on_the_runs": "A run of rough relaxations has up to four, with the time of all and the steps of the longest.", "run_times": ["rough r²SCAN relaxations of a search, in our DFT code, 29 runs (154 atoms): 141 to 1,521 s each on 4 vCPUs (AMD EPYC, Intel Xeon).", "relaxations with a learned potential, and not DFT (154 atoms): 7 s on one shared H100.", "r²SCAN relaxation and single point, in our DFT code, 2 runs (154 atoms): 221 to 349 s each on 8 vCPUs (AMD EPYC 9755).", "single points in HSE06, DD-PBE0, HISS, with the search for lower states, in our DFT code, 2 runs (154 atoms): 51 to 65 s each on one H100.", "HSE06 relaxation and single point, in our DFT code, 2 runs (154 atoms): 32 to 44 s each on one H100.", "r²SCAN force constants by finite differences, in our DFT code, 3 runs (154 atoms): 234 to 499 s each on 8 vCPUs (AMD EPYC, Intel Xeon).", "the molecule Cl₂ in each method, with its modes, in our DFT code (2 atoms): 319 s on 8 vCPUs (Intel Xeon).", "the molecule O₂ in each method, in our DFT code (2 atoms): 270 s on 8 vCPUs (AMD EPYC).", "single point with r²SCAN, then GW, in our DFT code (154 atoms): 35 s on one H200.", "single point with r²SCAN, then the RPA, in our DFT code, 2 runs (154 atoms): 81 to 85 s each on one H100.", "rough r²SCAN relaxations of a search, in our DFT code (154 atoms): 47 s on 8 vCPUs (AMD EPYC).", "r²SCAN relaxation and single point, in our DFT code (154 atoms): 11 s on one H200.", "single points in HSE06, DD-PBE0, HISS, with the search for lower states, in our DFT code (154 atoms): 47 s on one H200.", "HSE06 relaxation and single point, in our DFT code (154 atoms): 19 s on one H200.", "single points in r²SCAN, HSE06, DD-PBE0, HISS, with the search for lower states, in our DFT code (154 atoms): 92 s on one H200.", "single points in HSE06, with the search for lower states, in our DFT code (154 atoms): 34 s on one H200."]}